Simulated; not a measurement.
{"formula": "C14H28N2O6", "space_group": "P-1", "property": "refractive index and optical absorption", "method": {"name": "r²SCAN+rVV10 by independent particles, moved to HSE06's gap, without excitons, local fields, phonons or spin–orbit coupling", "program": "dft", "known_error": "In our tests on three crystals of molecules or rare-gas atoms the refractive index was 6 to 9% too high, partly because their relaxed cells are denser than the measured ones."}, "notes": ["The onsets rest on HSE06's gap, which is too narrow in such crystals, and leave out excitons, which lower a real edge and so take back much of that error, or reverse it. In our two tests, that gap lay 0.3 and 0.4 eV above the measured edge of absorption.", "Coordinates of k are in the reciprocal axes of the conventional cell.", "The remaining notes are on the crystal's structure and ground state.", "In a crystal of molecules, the gap in r²SCAN+rVV10 was typically 35 to 45% narrower than by G₀W₀ in our tests."], "structure": {"cell": {"a": 5.74, "b": 7.407, "c": 9.586, "alpha": 79.56, "beta": 77.72, "gamma": 81.35}, "sites": [["C", "2i", 0.0134, 0.2623, 0.428], ["C", "2i", 0.0942, 0.0554, 0.4497], ["C", "2i", 0.2013, 0.3763, 0.3298], ["C", "2i", 0.2036, 0.1718, 1.0054], ["C", "2i", 0.2782, 0.0797, 0.777], ["C", "2i", 0.3373, 0.3389, 0.9463], ["C", "2i", 0.4172, 0.2425, 0.7093], ["H", "2i", 0.0253, 0.6875, 0.4674], ["H", "2i", 0.0105, 0.2072, 1.0051], ["H", "2i", 0.0885, 0.1177, 0.7678], ["H", "2i", 0.1351, 0.0081, 0.3444], ["H", "2i", 0.1545, 0.7094, 0.6127], ["H", "2i", 0.1441, 0.4411, 0.7786], ["H", "2i", 0.2289, 0.1205, 0.1158], ["H", "2i", 0.2628, 0.0284, 0.4899], ["H", "2i", 0.2602, 0.4529, 1.006], ["H", "2i", 0.352, 0.9601, 0.7231], ["H", "2i", 0.4007, 0.2876, 0.5964], ["H", "2i", 0.3932, 0.7914, 0.2849], ["H", "2i", 0.4271, 0.5103, 0.7468], ["H", "2i", 0.4734, 0.6955, 0.047], ["O", "2i", 0.133, 0.5194, 0.2476], ["O", "2i", 0.2952, 0.0246, 0.9248], ["O", "2i", 0.4182, 0.3244, 0.3382], ["N", "2i", 0.3239, 0.3982, 0.7915]], "relaxed_in": "r²SCAN+rVV10", "starting_structure": "a measured one from the Crystallography Open Database"}, "values": {"refractive_index_at_long_wavelengths": 1.58, "electronic_permittivity": 2.48, "refractive_index_at_589_nm": 1.59, "refractive_index_at_589_nm_by_polarisation": {"at 36° from b": 1.55, "at 49° from a": 1.58, "at 45° from a": 1.63}, "birefringence_at_long_wavelengths": 0.069, "birefringence_at_589_nm": 0.073, "abbe_number": 70, "onset_of_direct_absorption_at_1_per_μm_eV": 6.85, "onset_above_band_gap_eV": 0.04, "onset_of_direct_absorption_at_10_per_μm_eV": 7.65, "direct_absorption_at_589_nm_per_μm": 0, "efficiency_of_an_ideal_solar_cell_0.5_μm_thick_by_direct_absorption_percent": 0.0}, "ground_state": {"method": "r²SCAN+rVV10", "program": "dft", "energy_above_hull_meV_per_atom": 130, "magnetic_order": "none"}, "notes_on_the_results": {"notes": ["Every transition is moved up by 1.32 eV, which makes the least direct gap 6.84 eV, as in HSE06. The band gap in HSE06 is 6.81 eV, and without phonons nothing is absorbed between the two.", "The transition across r²SCAN+rVV10's least direct gap, at a point near k = (0.49, 0.23, 0.57), is weak: its Kane energy 2|p|²/m is 0.07 eV, as a mean over polarisations. The first transition at that point whose mean Kane energy is 1 eV or more lies 0.99 eV higher.", "Some polarisation reaches 1 per μm at 6.84 eV, and at 7.18 eV all of them do, a spread of 0.34 eV. The first polarisation lies at 34° from a and the last at 50° from a, 81° apart. In between, the strongest absorption falls back to 1.0 per μm, at 7.09 eV.", "Up to 14 eV, the mean ε₂, smoothed by 0.1 eV, has a peak of 1.9 at 7.9 eV."]}, "run_times": {"this_property": ["HSE06 single point with band energies (50 atoms, 18 k-points, bands at 9 k-points): 17 s on 16 vCPUs (AMD EPYC).", "r²SCAN+rVV10 single point with independent-particle optics (50 atoms, 60 k-points, 177 bands, k·p interpolation between the k-points): 30 s on 16 vCPUs (AMD EPYC).", "r²SCAN+rVV10 single point with independent-particle optics (50 atoms, 60 k-points, 1 k-point for the optics, 80 empty bands): 30 s on 16 vCPUs (Intel Xeon).", "Together these used 21 vCPU-minutes."]}}